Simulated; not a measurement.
{"material": "amorphous Si₂₉Se₇₁", "nominal_atomic_percent": {"Se": 71.0, "Si": 29.0}, "how_its_cells_were_made": "A learned potential (a NEP) cooled 6 melts of about 100 atoms (starting temperature 1200 K) at 0.7 K/ps, under 0.3 GPa, and another, PET-MAD, annealed them. VASP, in r²SCAN+rVV10 without spin, then relaxed each glass's atoms and volume at 0 K. The melts were cooled under a load, which was chosen to bring six trial glasses near their measured densities. So fast a quench leaves more disorder than a real glass has, and the composition may really crystallise or unmix.", "cell": "Number 5 of 6. One cell's values scatter about the glass's.", "atoms_in_the_cell": {"Se": 71, "Si": 29}, "structure": {"method": "A learned potential's quench, last relaxed in r²SCAN+rVV10 by our DFT code.", "cubic_cell_side_angstrom": 14.942, "positions_angstrom": {"Se": [[13.18, 0.59, 14.76], [13.1, 9.74, 7.62], [14.66, 3.87, 13.56], [4.01, 5.35, 7.86], [6.6, 12.56, 0.92], [5.56, 1.18, 14.75], [1.18, 12.11, 13.75], [1.35, 8.38, 8.09], [1.83, 10.26, 0.18], [1.71, 0.85, 0.12], [7.98, 5.76, 14.31], [11.04, 5.34, 5.24], [5.86, 9.53, 2.95], [4.08, 13.0, 11.42], [4.14, 10.03, 14.7], [1.84, 6.77, 13.9], [3.05, 3.38, 10.78], [1.76, 14.45, 8.77], [11.48, 13.91, 3.35], [5.12, 14.85, 8.08], [8.42, 0.26, 2.16], [8.03, 4.45, 8.2], [13.76, 8.74, 1.82], [11.35, 9.23, 4.79], [9.97, 7.21, 5.63], [11.67, 3.85, 8.71], [3.15, 12.11, 2.56], [14.06, 9.35, 12.79], [8.33, 7.12, 11.02], [9.02, 11.65, 3.2], [14.75, 12.95, 2.11], [14.11, 7.93, 10.91], [6.73, 3.7, 10.03], [5.97, 12.65, 5.28], [9.65, 6.95, 2.23], [4.63, 6.56, 11.47], [2.16, 3.84, 7.8], [6.17, 10.04, 11.27], [11.13, 7.9, 13.87], [14.57, 1.29, 3.31], [6.21, 7.66, 8.25], [3.87, 11.23, 8.41], [0.13, 11.55, 10.07], [13.98, 6.41, 1.51], [11.02, 1.27, 5.98], [3.59, 3.39, 13.12], [4.69, 0.49, 3.0], [13.79, 13.55, 5.94], [0.46, 0.9, 11.61], [11.27, 11.69, 14.54], [7.57, 2.18, 14.05], [2.1, 4.28, 1.43], [14.44, 7.02, 5.11], [10.11, 7.7, 8.08], [8.14, 9.53, 14.71], [9.24, 14.27, 12.72], [13.38, 0.55, 8.77], [2.59, 2.26, 6.11], [2.29, 7.88, 2.6], [10.22, 12.52, 6.74], [13.85, 3.97, 9.66], [2.48, 13.79, 5.41], [7.21, 3.86, 2.51], [12.24, 13.39, 11.12], [10.38, 3.36, 1.07], [2.65, 9.34, 11.58], [11.77, 2.09, 11.99], [7.91, 9.9, 6.05], [9.66, 0.65, 9.29], [9.86, 10.61, 11.5], [0.65, 10.34, 4.82]], "Si": [[11.55, 13.99, 5.62], [14.83, 8.86, 6.41], [4.93, 11.14, 1.6], [9.18, 7.54, 0.06], [11.45, 1.59, 8.2], [1.32, 6.41, 1.15], [13.72, 14.16, 3.75], [0.29, 8.49, 3.55], [8.8, 5.02, 1.37], [3.09, 0.28, 7.11], [14.94, 1.6, 13.73], [1.85, 4.5, 14.09], [6.22, 7.88, 10.53], [6.28, 14.76, 1.51], [8.22, 6.67, 8.79], [7.08, 10.97, 4.21], [4.7, 4.81, 9.98], [9.8, 10.85, 5.19], [8.37, 2.33, 1.25], [13.6, 1.91, 10.61], [10.13, 9.93, 13.64], [4.11, 10.84, 10.65], [10.75, 0.17, 11.25], [4.25, 13.45, 4.04], [3.75, 13.37, 9.19], [10.68, 12.5, 12.49], [14.65, 9.44, 9.27], [0.82, 10.65, 12.04], [14.84, 0.17, 1.33]]}}, "density": {"method": "The volume that VASP's r²SCAN+rVV10 gave after the learned potential's quench.", "known_error": "It was about 4% under the measured density in 32 chalcogenide glasses and films.", "g_per_cm3": 3.2}, "thermal_conductivity": {"method": "Calculated by the harmonic theory of Allen and Feldman, in r²SCAN+rVV10 without spin, by our plane-wave PAW DFT code. That relaxed the cell's atoms again at its volume, to 0.003 eV/Å, and found its force constants by perturbation theory, at 300 eV and Γ. They were interpolated to 4×4×4 wavevectors, with the long-ranged forces of the Born charges. A mode's diffusivity sums its couplings to the others by the heat flux, and we gave that sum's delta function a Gaussian's standard deviation of 0.46 meV, which is four spacings of the lower half of the modes. The modes have Bose–Einstein statistics, and the structure is frozen at every temperature. Anharmonicity, the long free paths of sound waves, any electrons' heat and a film's interfaces are left out.", "known_error": "It usually reads low, and it failed its check on changes. For about 35 chalcogenide glasses and films at room temperature, it gave a median of about 0.75 of the measured value, and 0.6 to 1.15 for eight in ten. Most bulk selenides read about 0.7, as did Ge₂Sb₂Te₅, the best-measured film, while one laboratory's films and two Te-rich glasses mostly read high. It followed the changes among bulk Ge–Ga–Se glasses, but among like tellurides it did worse than assuming none. Other temperatures are unchecked, and many such glasses soften or crystallise below 600 K.", "at_300_k_w_per_m_k": 0.143, "along_x_y_and_z_at_300_k_w_per_m_k": [0.102, 0.163, 0.164], "by_temperature_w_per_m_k": {"100 K": 0.112, "150 K": 0.125, "200 K": 0.134, "250 K": 0.14, "300 K": 0.143, "400 K": 0.148, "500 K": 0.15, "600 K": 0.151}}, "dielectric_response": {"method": "Perturbation theory in r²SCAN+rVV10 by our DFT code, on one shifted k-point, with the ions' part from the harmonic modes at Γ. One soft mode can dominate that part in a cell.", "known_error": "These weren't checked against measurements, and defect levels in a quenched cell's gap can inflate them. In 99 chalcogenide cells the electronic constant was a median 6% above that of a method in VASP, and the static one 9%.", "electronic_dielectric_constant": 4.42, "static_dielectric_constant": 5.5, "mean_born_charges_e": {"Se": -0.88, "Si": 2.15}}, "run_times": ["r²SCAN+rVV10 relaxation, perturbation theory with a field and Allen–Feldman sums in our DFT code (100 atoms): 976 s on 16 vCPUs (AMD EPYC)."]}